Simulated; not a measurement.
{"formula": "Bi2In4S9", "space_group": "P-3c1", "property": "point defect", "of": {"defect": "S on In's site", "site": ["In", "4d", "1/3", "2/3", 0.0199]}, "method": {"name": "r²SCAN supercell at one k-point, searched from several starting structures in PBEsol, corrected for its size, and set against HSE06's band edges", "program": "VASP 6.6.1, with our DFT code for the band edges and the permittivity, and pydefect 0.10.1 for the correction"}, "notes": ["Only the nearest neighbours are listed, so longer bonds may be left out.", "The remaining notes are on the crystal's structure and ground state.", "Without spin–orbit coupling, the gap in r²SCAN of a compound of Pb, Bi or Po can be far wider than the real one, as it is in PbTe and Bi₂Te₃.", "With spin–orbit coupling a gap in r²SCAN is usually too narrow, so it needn't be nearer the real one than the gap without."], "caution": "Some of these results are doubtful; see the notes after them.", "values": {"host_band_gap_eV": 1.95, "stable_charges": [1, -1], "further_charges_may_be_stable": true, "transition_levels": [{"charges": "+1/-1", "above_valence_band_eV": 0.81, "below_conduction_band_eV": 1.14}], "formation_energy_with_fermi_level_at_valence_band_top_eV": {"+1": 0.87, "0": 1.74, "-1": 2.49}, "formation_energy_with_fermi_level_in_mid_gap_eV": 1.52, "growth_for_these_energies": {"favours_the_defect": "most", "chemical_potentials_from_elements_at_0_K_eV": {"S": 0.0, "In": -1.92}, "in_equilibrium_with": ["the phases into which the crystal would decompose, in its place", "elemental S", "solid In₂S₃ from the Materials Project"]}, "opposite_growth": {"chemical_potentials_from_elements_at_0_K_eV": {"S": -0.73, "In": -0.82}, "in_equilibrium_with": ["the phases into which the crystal would decompose, in its place", "elemental Bi", "solid In₂S₃ from the Materials Project", "solid BiInS₃ (structure by analogy)"], "adds_to_formation_energy_eV": 1.83}, "capture_of_a_carrier": {"charge_before": 1, "captures": "electron", "zero_phonon_line_eV": 1.09, "relaxation_energy_eV": 0.93, "mean_phonon_energy_meV": 16, "huang_rhys_factor": 56.7, "classical_barrier_to_nonradiative_capture_eV": 0.01, "emission_peak_if_radiative_eV": null, "emission_width_at_300_K_eV": null}}, "structure": {"cell": {"a": 6.765, "c": 18.208}, "sites": [["Bi", "4c", 0, 0, 0.146], ["In", "4d", "1/3", "2/3", 0.0199], ["In", "4d", "1/3", "2/3", 0.3154], ["S", "6f", 0.32, 0, 0.25], ["S", "12g", 0.0343, 0.3829, 0.919]], "relaxed_in": "r²SCAN", "starting_structure": "a calculated one from the Alexandria database"}, "ground_state": {"method": "r²SCAN", "program": "our DFT code", "energy_above_hull_meV_per_atom": 54, "magnetic_order": "none"}, "notes_on_the_results": {"notes": ["Charges from +3 to −1 were calculated, in a supercell of 90 atoms whose images lie 11.7 Å apart. There, at one mean-value k-point, away from Γ, VASP relaxed 20 defect structures with PBEsol, and then, with r²SCAN, the best at each charge that the defect held. A relaxation stops, often at its first step in the second functional, once it is predicted to gain under 4 meV more in the first or 8 meV in the second, and that gain is counted. One that runs out of steps may have up to 50 meV left. The size correction (after Kumagai and Oba) uses a static permittivity of 25 to 29 by axis. Of two sites it is on the one that is lowest at a charge of +3, by 0.41 eV in PBEsol. Its other charges were started only there, and on another site its levels may differ.", "Aligned by the mean electrostatic potential, HSE06's valence-band top lies 0.26 eV below r²SCAN's, and its conduction-band bottom 0.10 eV above r²SCAN's, whose gap is 1.59 eV with the supercell's settings. These values leave out spin–orbit coupling, which narrows the ground state's gap by 0.22 eV. Unless it is said below, a deep level stays put while those edges move, so its depth changes by that edge's shift.", "The level (+1/−1) takes more than one electron at once, but there the charge 0 lies 0.05 eV higher, so near that a negative U isn't shown.", "At a charge of +1, it has 3 S at 2.04 to 2.15 Å, where In had 6 S at 2.59 to 2.70 Å (of which 3 S are now 3.02 to 3.25 Å away), and lies 0.8 Å off the site. At a charge of −1, it has 2 S at 2.09 Å, where In had 6 S at 2.59 to 2.70 Å (of which 4 S are now 2.92 to 3.79 Å away), and lies 1.4 Å off the site.", "These energies put the crystal 54 meV per atom above its competing phases of other formulas, so it is taken as level with them, which narrows the chemical potentials' range or fixes them.", "At a charge of +1 the defect can capture an electron from the conduction-band bottom, which frees 1.09 eV. The atoms then move, by 7.2 amu^½ Å in mass-weighted distance, and give 0.93 eV to phonons, so the emission peaks at 0.16 eV. Of that relaxation, 0.07 eV is the correction for the cell's size, mostly for the ions' polarisation beyond it. The motion and its forces are only those within the cell. By the forces that set off that motion, the phonons' mean energy is 16 meV, and so the Huang–Rhys factor is 57. That makes the band 0.29 eV wide at half its height in the cold, and 0.52 eV at 300 K. The two states' parabolas cross 0.01 eV up, which is the classical barrier to capture without light. Any error in HSE06's gap passes into these energies. This capture is at the level (+1/0), 0.86 eV above the valence-band top and 1.09 eV below the conduction-band bottom. That isn't among the levels above, since the state at a charge of 0 misses being stable by 0.05 eV where it comes nearest. In that state, with one unpaired electron and 54% of the atoms' spin on two S, it has 3 S at 2.02 to 2.87 Å, where In had 6 S at 2.59 to 2.70 Å (of which 3 S are now 2.86 to 3.34 Å away), and lies 0.8 Å off the site. Stiff modes rule the phonons' mean energy, so the Huang–Rhys factor is a lower bound. By these energies so much of what the capture frees goes to phonons that it would hardly give light, so its peak and width are only for information. In our tests in GaN, this method's emission peaks were 0.15 to 0.9 eV too low.", "No growth is in equilibrium with so unstable a crystal. Its own atoms' chemical potentials are on average 0.05 eV higher than those that are used, and one element's may be many times that, which would shift the formation energies, but not the levels.", "The remaining notes are on the crystal's structure and ground state.", "Another structure of this formula, a measured one (COD 2107395) in space group P2_1/m, lies 48 meV per atom below the crystal.", "The ground state's band edges weren't searched for again with spin–orbit coupling, so its gap with that may be too wide."], "on_the_method": {"known_error": "This sort of defect wasn't checked systematically, but donors' levels deeper than 0.1 eV were 0.4 eV from measured ones on average, and anion vacancies' 0.6 eV; formation energies were 0.5 eV off for Schottky and Frenkel pairs, nearly all in halides, and a like calculation of neutral oxygen vacancies was 0.8 eV off."}}, "run_times": {"this_property": ["Our DFT code, r²SCAN single point (30 atoms, 36 k-points): 20 s on 4 vCPUs (AMD EPYC).", "Our DFT code, HSE06 single point with band energies (30 atoms, 36 k-points, bands at 2 k-points): 3.6 min on 32 vCPUs (AMD EPYC).", "Our DFT code, r²SCAN single point with band energies (30 atoms, 36 k-points, bands at 4 k-points): 18 s on 16 vCPUs (AMD EPYC).", "Our DFT code, r²SCAN DFPT Γ-point phonons, permittivity and Born charges with their ground state (30 atoms, 36 k-points, further k-points of its own for the field's response): 2.3 min on 16 vCPUs (AMD EPYC).", "pydefect, finite-size charge corrections, 26 runs: 2 to 6 s each on 4 vCPUs (AMD EPYC), summing to 78 s.", "Its runs, timed or not, include those on the perfect crystal, and any on an element, but not those behind its hull of competing phases."]}}